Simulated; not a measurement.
{"formula": "Be2SnSiAs4", "space_group": "I-4", "property": "point defect", "of": {"defect": "Be vacancy", "site": ["Be", "2c", 0, 0.5, 0.25]}, "method": {"name": "HSE06 supercell at one k-point, with the atoms held where r²SCAN left them after a search in PBEsol, and corrected for its size", "program": "VASP 6.6.1, with our DFT code for the band gap and the permittivities, our DFT code for the step to the valence-band top, and pydefect 0.10.1 for the correction", "known_error": "This sort of defect wasn't checked systematically, but donors' levels deeper than 0.1 eV were 0.3 eV from measured ones on average, and anion vacancies' 0.5 eV. Any check of this hybrid's levels against measurement, here or in the notes, used r²SCAN's step from the supercell's highest filled level to the valence-band top. None was repeated with the hybrid's own step, which is used here. That step is calculated in our DFT code, and is taken to be the same in VASP."}, "notes": ["The remaining notes are on the crystal's structure and ground state.", "With spin–orbit coupling a gap in r²SCAN is usually too narrow, so it needn't be nearer the real one than the gap without."], "caution": "Some of these results are doubtful; see the notes after them.", "values": {"host_band_gap_eV": 1.31, "stable_charges": [2, 0, -1, -2], "further_charges_may_be_stable": true, "transition_levels": [{"charges": "+2/0", "above_valence_band_eV": 0.07, "below_conduction_band_eV": 1.24}, {"charges": "0/-1", "above_valence_band_eV": 0.29, "below_conduction_band_eV": 1.03}, {"charges": "-1/-2", "above_valence_band_eV": 0.47, "below_conduction_band_eV": 0.84}]}, "structure": {"cell": {"a": 5.475, "c": 10.974}, "sites": [["Be", "2a", 0, 0, 0], ["Be", "2c", 0, 0.5, 0.25], ["Sn", "2b", 0, 0, 0.5], ["Si", "2d", 0, 0.5, 0.75], ["As", "8g", 0.2164, 0.23, 0.1322]], "relaxed_in": "r²SCAN", "starting_structure": "a calculated one from the Open Quantum Materials Database"}, "ground_state": {"method": "r²SCAN", "program": "our DFT code", "energy_above_hull_meV_per_atom": 14, "magnetic_order": "none"}, "notes_on_the_results": {"notes": ["Charges from +2 to −2 were calculated, in a supercell of 48 atoms whose images lie 10.2 Å apart. There, at one mean-value k-point, away from Γ, VASP relaxed 26 defect structures with PBEsol, and then, with r²SCAN, the best at each charge that the defect held. A relaxation stops, often at its first step in the second functional, once it is predicted to gain under 4 meV more in the first or 8 meV in the second, and that gain is counted. One that runs out of steps may have up to 50 meV left. The size correction (after Kumagai and Oba) uses a static permittivity of 12.0 to 12.1 by axis. Of two sites it is on the one that is lowest at a charge of −2, by 0.06 eV in PBEsol. Its other charges were started only there, and on another site its levels may differ.", "VASP then ran HSE06 on five of the defect's structures and on the perfect cell, with the atoms held. Those are the states that were stable in r²SCAN or might become so, and the hybrid hasn't tested any other charge. The valence-band top is the perfect cell's highest level, moved by HSE06's own step from its k-point to the true top, and the gap of 1.3 eV is HSE06's by our DFT code. These values leave out spin–orbit coupling, which narrows the ground state's gap by 0.10 eV. The step from the perfect cell's highest filled level to the valence-band top is 0.60 eV, by two HSE06 runs in our DFT code on r²SCAN's structures: the perfect supercell at its one k-point, and the crystal's own cell on a k-mesh. Having only one k-point shifts that level, usually downwards through the exact exchange, and counting the step from it cancels that error.", "A hybrid can put a charge's structures and spins in another order than r²SCAN does, and tends to favour bonds between anions. So any other one that r²SCAN had relaxed was to be repeated too, if by r²SCAN's differences of energy it would come within 0.2 eV of being stable in HSE06, or within 0.8 eV where it has more such bonds than r²SCAN's choice. None came so near.", "As the Fermi level rises through the gap, the defect's charge goes from +2 to 0, then −1, then −2. (+2/0) lies 0.07 eV above the valence-band top and 1.24 eV below the conduction-band bottom. It takes more than one electron at once, but there the charge +1 lies 0.07 eV higher, so near that a negative U isn't shown. (0/−1) lies 0.29 eV above the valence-band top and 1.03 eV below the conduction-band bottom. (−1/−2) lies 0.47 eV above the valence-band top and 0.84 eV below the conduction-band bottom.", "Counting from the valence-band top, the study from r²SCAN's energies, in the same gap, has (+2/0) at 0.05 eV; (0/−2) at 0.38 eV.", "At a charge of −2, its 4 nearest As (at first 2.29 Å away) move about 0.05 Å inwards. At a charge of −1, with one unpaired electron and 34% of the atoms' spin on one As, its 4 nearest As (at first 2.29 Å away) move about 0.05 Å inwards. At a charge of 0, one As atom nearby moves 1.0 Å towards the site, and then has 1 Si at 2.52 Å, 1 As at 2.65 Å and 1 Sn at 2.74 Å. At a charge of +2, one As atom nearby moves 2.1 Å, into the empty site, and then has 3 As at 2.46 to 2.50 Å.", "At a charge of 0 or above, the vacancy's holes can bond the anions around it in many ways. So further starting structures brought those anions together, or moved one towards the empty site. The most promising new structures, if any, were also relaxed in r²SCAN, and count where it finds them clearly lower. A still lower one isn't ruled out. That near the valence-band top, and at so high a charge, (+2/0) may not lie in the gap at all, given the error of the correction for the cell's size.", "At a charge of +2 it has in effect become As on Be's site beside a vacancy of As. No barrier to that change was calculated, so a plain vacancy may persist, with other levels. Only the nearest neighbours are listed, so longer bonds may be left out.", "The charge −1 is stable by only 0.09 eV, which is within this method's error, so it may not be stable at all.", "The remaining notes are on the crystal's structure and ground state.", "At its size, the gap in r²SCAN is typically 20 to 40% too narrow, by our tests, and can be under half the real one."]}, "run_times": {"this_property": ["Our DFT code, r²SCAN single point (8 atoms, 75 k-points): 7 s on 4 vCPUs (AMD EPYC).", "Our DFT code, HSE06 single point with band energies (8 atoms, 5×5×5 k-mesh, bands at 4 k-points): 92 s on 16 vCPUs (AMD EPYC).", "Our DFT code, r²SCAN single point with band energies (8 atoms, 128 k-points, bands at 4 k-points): 9 s on 4 vCPUs (AMD EPYC).", "Our DFT code, r²SCAN DFPT Γ-point phonons, permittivity and Born charges with their ground state (8 atoms, 128 k-points, 432-point k-mesh for the density and further k-points of its own for the field's response): 82 s on 16 vCPUs (AMD EPYC).", "pydefect, finite-size charge corrections, 30 runs: 2 to 3 s each on 4 vCPUs, summing to 62 s.", "Our DFT code, HSE06 single point of the perfect supercell for the step to the valence-band top (48 atoms, 1 k-point): 8 s on 16 vCPUs (Intel Xeon).", "Our DFT code, HSE06 single point with band edges for the step to the valence-band top (8 atoms, 125 k-points): 8 s on 16 vCPUs (Intel Xeon).", "Its runs, timed or not, include those on the perfect crystal, and the semilocal search for the defect's structures."]}}